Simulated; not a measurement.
{"formula": "Rb2LiCeI6", "space_group": "Fm-3m", "property": "band gap", "method": {"name": "HSE06, without phonons or spin–orbit coupling", "program": "dft", "known_error": "We have no test on such magnets, and in our tests on 44 magnetic insulators of 3d metals HSE06 missed the measured gap by 0.7 eV on average."}, "notes": ["Spin–orbit coupling, which is left out, may narrow this gap.", "In our tests on 207 iodides, it took 0.2 eV off the gap in the median, and up to 0.5.", "The remaining notes are on the crystal's structure and ground state.", "r²SCAN+U can choose the wrong magnetic order, or give one to a crystal that really has none."], "caution": "The crystal's structure or ground state is in some doubt; see the notes after the results.", "structure": {"cell": {"a": 12.137}, "sites": [["Rb", "8c", 0.25, 0.25, 0.25], ["Li", "4a", 0, 0, 0], ["Ce", "4b", 0.5, 0.5, 0.5], ["I", "24e", 0.2436, 0, 0]], "relaxed_in": "r²SCAN+U (U = 1 eV on Ce)", "starting_structure": "a calculated one from the Materials Project"}, "values": {"band_gap_eV": 4.04, "gap_type": "direct", "valence_top_at": "Γ", "conduction_bottom_at": "Γ", "least_direct_gap_eV": 4.04, "band_gap_with_spin_orbit_eV": null, "sizes_of_the_largest_moments_within_atomic_spheres_μB": {"Ce": 1.0}}, "ground_state": {"method": "r²SCAN+U", "program": "dft", "energy_above_hull_meV_per_atom": 52, "band_gap_eV": 2.08, "band_gap_with_spin_orbit_eV": 2.01, "magnetic_order": "ferromagnetic", "kind_of_order_is_decided_in_this_method": false}, "notes_on_the_results": {"notes": ["Both edges belong to the majority spin.", "HSE06 with spin–orbit coupling isn't set up here for magnets. The change that the coupling makes in r²SCAN+U would leave a gap of 3.98 eV, but what it does to this partly filled shell there needn't hold in HSE06.", "The remaining notes are on the crystal's structure and ground state.", "The competing phase LiI in space group P6_3mc has its ions in tetrahedra, and isn't the usual form, which is rock salt.", "The magnetic order is undecided, since the lowest states are too close to rank with confidence. The spins lie 8.6 Å or more apart and hardly couple, so they would be paramagnetic at all but the lowest temperatures."]}, "run_times": {"this_property": ["HSE06 single point with band energies (10 atoms, 16 k-points, bands at 2 k-points, spin-polarised): 83 s on 16 vCPUs (Intel Xeon)."]}}